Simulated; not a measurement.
{"formula": "Sr2NdBiO6", "space_group": "P2_1/c", "property": "effective masses", "method": {"name": "r²SCAN without spin–orbit coupling or phonons, as the bare bands' conductivity masses, averaged over each edge's carriers at 300 K", "program": "Our DFT code and BoltzTraP2 26.3.1"}, "notes": ["A carrier's mass is the harmonic mean over directions.", "The distance to the next band is the least at one k-point, among the states within 0.1 eV of the edge.", "Real 4f levels, which are left out, can lie within the gap, and then take the place of a band edge.", "Coordinates of k are in the reciprocal axes of the conventional cell.", "The remaining notes are on the crystal's structure and ground state.", "Nd is calculated as trivalent, with its 4f electrons held in the core, so their moment and levels are left out. Its PAW file is pslibrary's, regenerated with an added f projector that was set by agreement with VASP.", "The gap in r²SCAN is usually too narrow, but the 4f levels that are left out, above all Pr's and Tb's, can really lie inside a wide gap, and make the real one narrower still.", "The ground state's values with spin–orbit coupling are our DFT code's without it, plus the changes that VASP finds in r²SCAN, since our DFT code can't add it with our PAW files that hold 4f electrons in the core."], "caution": "Some of these results are doubtful; see the notes after them.", "values": {"electron_mass_mₑ": 0.57, "electron_masses_by_direction_mₑ": {"at 11° from the normal to the ab plane": 0.51, "along b": 0.54, "at 11° from a": 0.67}, "electron_density_of_states_mass_mₑ": 0.56, "effective_density_of_conduction_states_at_300_K_per_cm3": 1e+19, "conduction_bottom_at": "Γ", "distance_to_the_next_conduction_band_eV": 0.31, "hole_mass_mₑ": 3.9, "hole_masses_by_direction_mₑ": {"along b": 3.5, "at 8° from the normal to the ab plane": 3.6, "at 8° from a": 4.8}, "hole_density_of_states_mass_mₑ": 8.2, "effective_density_of_valence_states_at_300_K_per_cm3": 5.9e+20, "valence_top_at": "zone-boundary point k = (0, 0.5, 0.5)", "distance_to_the_next_valence_band_eV": 0.0}, "structure": {"cell": {"a": 5.962, "b": 6.133, "c": 10.38, "beta": 124.77}, "sites": [["Sr", "4e", 0.263, 0.048, 0.7495], ["Nd", "2a", 0, 0, 0], ["Bi", "2d", 0.5, 0, 0.5], ["O", "4e", 0.1618, 0.0416, 0.2649], ["O", "4e", 0.2677, 0.6911, 0.0518], ["O", "4e", 0.3722, 0.217, 0.0583]], "relaxed_in": "r²SCAN", "starting_structure": "a measured one from the Crystallography Open Database"}, "ground_state": {"method": "r²SCAN", "program": "our DFT code", "energy_above_hull_meV_per_atom": 0, "magnetic_order_without_4f_moments": "none"}, "notes_on_the_results": {"notes": ["Two bands meet at the valence top.", "The remaining notes are on the crystal's structure and ground state.", "Learned potentials relaxed some other structures of this formula and put them higher, and DFT didn't calculate them, so one may still be lower."], "on_the_method": {"known_error": "We have no test on bands as narrow as its holes', whose masses depend strongly on the functional, and whose real carriers often hop as small polarons."}}, "run_times": {"this_property": ["Our DFT code, r²SCAN single point with band energies, 5 runs (20 atoms, 36 k-points): from 13 s (bands at 63 k-points) to 20 s (bands at 320 k-points) on 16 vCPUs (AMD EPYC), summing to 90 s.", "BoltzTraP2, band interpolation and Boltzmann transport (20 atoms, 12 bands, 572 irreducible k-points): 7 s on 4 vCPUs (Intel Xeon).", "Together these used 24 vCPU-minutes."]}}